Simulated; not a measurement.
{"fragment": "Ru(acac)3", "formula": "RuC15H21O6", "covered_by": "H*, 18 in the cell, or 11.2 a nm²", "abbreviations": {"acac": "acetylacetonate, C5H7O2"}, "face": "RuAl(100)", "about": "Part of a network of reactions for the thermal atomic layer deposition of RuAl on itself. The slab was cut from the crystal at rev-vdW-DF2's lattice (a = 2.993 Å), and is 8.8 Å thick, with its lowest 57% of atoms held and Al outermost. In rev-vdW-DF2 it had the lowest surface energy of 8 endings of 5 low-index faces that aren't polar, each in its smallest cell, at chemical potentials midway between those of the film's equilibria with its two neighbouring solids. In rev-vdW-DF2's tests of this slab with Cl, CO and an adatom, a finer k-mesh than the energies' moved an energy of adsorption by up to 0.02 eV (0.9%), a wider cell (where the site was the same) by 0.02 eV (0.9%), and more held layers by 0.02 eV (1.2%), where the percentages are of those energies' mean size.", "method": "Plane-wave PAW DFT in our DFT code. rev-vdW-DF2 made the structures and vibrations, from starts that learned potentials proposed, and r²SCAN+rVV10, optB88-vdW and RPBE are single points on those structures. optB88-vdW is close kin to rev-vdW-DF2, so their agreement shows little. RPBE has no dispersion, so it binds large fragments too weakly, to the slab and to each other. A star marks what is adsorbed. Energies are electronic, with no zero-point energy unless they say so. PET-MAD ran with D3 dispersion. The slab is Al72Ru54, with its lowest 72 atoms held, in a cell of 1.61 nm² by 30 Å, with a dipole correction. Its k-mesh is 2×2 shifted for structures and 3×3 for energies, which are extrapolated from a Gaussian smearing of 0.2 eV. Each energy had a search for lower electronic states. rev-vdW-DF2's also tested for a magnet, and the other methods have spin only where it found one. In a bond or a structure the slab's atoms are marked (s) and the layer's (l), and z is from the slab's highest atom under the layer alone. Atoms count as bonded within 1.22 times the sum of their covalent radii plus 0.1 Å, and hollows of different stacking aren't told apart. Wavenumbers are with the slab held still, so by the reduced mass the stretch of a bond to one of its atoms is too low, by up to about half where that atom is much the lighter. The layer is held still too, so the stretch of a heavy atom's bond to one of its light atoms can be several times too low. The layer's copies are spectators, and whatever the equation names is added to them. Every structure has that same count, which stay whole on the slab but are arranged anew, and its energy is taken against the layer alone, as its own search arranged it, which needn't be the lowest way. What is added can squeeze the spectators into the rest of a small cell, which can cost more than on a wide face at this coverage. Only a metal atom that is added, bare or in a complex, may bond to spectators, and not if one of its ligands is their like. Any other bond to one counts as another species, and so as another step. Whether such a layer would form, or last at a process's temperature, isn't tested here.", "the_layer_alone_in_rev-vdW-DF2": {"copies_by_their_bonds": {"H to 1 Ru": 10, "H to 1 Al": 8}}, "known_errors": ["Against 9 binding energies of H, O and small molecules on Ru, Rh and Ir, derived from measurements, the mean absolute error was 0.33 eV (29% of the mean size) in rev-vdW-DF2, 0.49 (43%) in r²SCAN+rVV10, 0.33 (29%) in optB88-vdW and 0.29 (25%) in RPBE. In rev-vdW-DF2, all of them were too strong. RPBE's error is mostly that of NH₃ and two alkanes, which it binds too weakly or not at all. In rev-vdW-DF2, 7 differences between them of over 0.2 eV (0.61 on average) were 25% off, and 100% had the right sign. So rev-vdW-DF2 missed our pass mark (0.2 eV and 25%, with differences under 50% off and 85% right in sign). Trends between faces are barely tested. No measured case had a halogen, a precursor or a large ligand, or was on Mo or a compound.", "In all 26 whole reactions that were checked against tabulated enthalpies (of metal halides, carbonyls and RuO₄), all four methods put the way from the gaseous precursor to the film too far uphill, by a mean 1.6 to 1.9 eV a molecule (47% to 57% of the mean size). Their spread doesn't show this error, and how it's shared among the steps is unknown.", "That check is of clean faces. Among spectators only two values were checked, water's binding among O on Ru and CO's barrier to burning among O on Rh (with 0.44 of a layer, against the measured 0.5), and the mean absolute error was 0.18 eV (20% of the mean size) in rev-vdW-DF2, 0.33 (37%) in r²SCAN+rVV10, 0.18 (21%) in optB88-vdW and 0.27 (30%) in RPBE. These are too few for a pass.", "A lower arrangement may exist. A fragment that is no step's reactant has seldom had such a start.", "Of 161 random states and tops on covered faces, a search twice as long from another seed found one lower by over 0.1 eV for 29 (18%), by 1.12 eV at most, and only a higher one for 25. It found one for 1 of the 2 that had none.", "In 14 random cases with no spin in the narrower cells, VASP's r²SCAN+rVV10 gave the saddles' heights over their two ends within 0.008 eV of this program's on average (1.0% of their mean size), and 0.04 eV at worst."], "search": "The learned potential PET-MAD relaxed 56 starts, and then 32 changes to the lowest. The starts brought the free molecule down onto the layer or into a hole in it, or took its poses from the clean face, so a lower form may lie behind a barrier. Another learned potential relaxed the lowest again. DFT relaxed 5 of the proposed structures. The given state is from one that was taken from the path of a step.", "reaction": "Ru(acac)3(g) → Ru(acac)3*", "its_energy_eV": {"covered": {"rev-vdW-DF2": -5.05, "r²SCAN+rVV10": -5.01, "optB88-vdW": -5.48, "RPBE": -2.18, "range": "3.30 eV, 74% of their mean size (0.47 eV without RPBE)", "signs": "agree"}, "clean": {"r²SCAN+rVV10": -3.42, "optB88-vdW": -3.85, "RPBE": -0.87}}, "rise_from_the_clean_face_eV": {"r²SCAN+rVV10": -1.59, "optB88-vdW": -1.63, "RPBE": -1.32, "signs": "agree"}, "in_rev-vdW-DF2": {"bonded": "O to 2 Al (×2); O to 1 Al (×2)", "bonded_on_the_clean_face": "C to 1 Al; O to 1 Al (×3)", "bonds_to_the_slab_Å": {"O7–Al(s)": [1.92, 1.96], "O15–Al(s)": [1.93, 2.33], "O35–Al(s)": [1.75], "O43–Al(s)": [1.82]}, "own_bonds_Å": {"Ru1–C6": 2.04, "C2–C6": 1.52, "C6–O7": 1.4, "Ru1–C8": 2.35, "C6–C8": 1.46, "C8–C10": 1.4, "C10–C11": 1.49, "C10–O15": 1.32, "C16–C20": 1.5, "Ru1–O21": 1.99, "C20–O21": 1.3, "C20–C22": 1.41, "C22–C24": 1.4, "C24–C25": 1.5, "Ru1–O29": 1.98, "C24–O29": 1.3, "C30–C34": 1.5, "C34–O35": 1.33, "C34–C36": 1.35, "Ru1–C38": 2.04, "C36–C38": 1.48, "C38–C39": 1.52, "Ru1–O43": 2.2, "C38–O43": 1.39}, "bader_charge_e": -2.72, "bader_charges_e": {"Ru1": 1.0, "C2": 0.01, "C6": 0.41, "O7": -1.42, "C8": -0.12, "C10": 0.66, "C11": 0.02, "O15": -1.36, "C16": -0.0, "C20": 0.69, "O21": -1.08, "C22": -0.04, "C24": 0.69, "C25": 0.03, "O29": -1.08, "C30": 0.02, "C34": 0.6, "O35": -1.4, "C36": -0.05, "C38": 0.44, "C39": 0.0, "O43": -1.3}, "work_function_eV": {"the_layer_alone": 5.0, "with_it": 3.86}, "to_the_nearest_spectators_Å": ["H17–H(l) 2.04", "H18–H(l) 2.13", "H13–H(l) 2.27"]}, "run_times": ["a search for a fragment's layers with the learned potential PET-MAD (164 atoms): 2,407 s on 16 vCPUs (Intel Xeon).", "anneals by molecular dynamics, and relaxations with a learned potential, and not DFT (144 atoms): 67 s on one shared H100.", "relaxations with a learned potential, and not DFT, 2 runs (144 to 187 atoms): 1 to 3 s each on one shared H100.", "rev-vdW-DF2 relaxation of a slab in our DFT code, 9 runs (144 to 187 atoms): 61 to 641 s each on 16 vCPUs (AMD EPYC, Intel Xeon).", "rev-vdW-DF2 single point on a slab in our DFT code, with a search for lower electronic states, 4 runs (144 to 187 atoms): 57 to 837 s each on 16 vCPUs (AMD EPYC, Intel Xeon).", "a search for a fragment's poses with the learned potential PET-MAD (169 atoms): 2,971 s on 16 vCPUs (AMD EPYC).", "a search for a fragment's poses among spectators with the learned potential PET-MAD (187 atoms): 1,027 s on 16 vCPUs (AMD EPYC).", "r²SCAN+rVV10 single point on a slab in our DFT code, with a search for lower electronic states, 2 runs (144 to 187 atoms): 267 to 398 s each on 16 vCPUs (AMD EPYC, Intel Xeon).", "optB88-vdW single point on a slab in our DFT code, with a search for lower electronic states, 2 runs (144 to 187 atoms): 108 to 157 s each on 16 vCPUs (AMD EPYC, Intel Xeon).", "RPBE single point on a slab in our DFT code, with a search for lower electronic states, 2 runs (144 to 187 atoms): 92 to 229 s each on 16 vCPUs (AMD EPYC, Intel Xeon).", "rev-vdW-DF2 force constants of an adsorbate by finite differences in our DFT code, 8 runs (187 atoms): 1,136 to 4,135 s each on 16 vCPUs (AMD EPYC, Intel Xeon)."]}